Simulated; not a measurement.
{"material": "amorphous Al₆₁Hf₂₀Zr₁₀Sr₉ oxide", "family": "amorphous high-κ oxides", "design": {"base": "Al", "second": "Zr", "second_percent": 10, "third": "Hf", "third_percent": 20, "fourth": "Sr", "fourth_percent": 9, "nitrogen": 0}, "nominal_atomic_percent": {"Al": 23.42, "Hf": 7.68, "O": 61.61, "Sr": 3.45, "Zr": 3.84}, "method": "One cell of this glass, which learned potentials quenched from the melt and DFT then relaxed. One cell's values scatter about the glass's. Springs kept the hot anions from pairing. So fast a quench leaves more disorder than a real glass has, and the composition may really crystallise or unmix. VASP then calculated the cells in r²SCAN+rVV10 at one k-point, without spin. A cell counts as relaxed if no force is over 0.15 eV/Å. A learned potential proposes how the ions follow a strain or a field, and directions in which it slides are pinned. That can leave one cell's modulus a fifth too high. The moduli are Voigt's averages, an upper bound. Neighbours are counted within 1.32 times the cation's usual distance to its three nearest anions, and their means are over the cations. The mean bond length averages each kind of bond's median. The formation energy is from the elements' crystals and molecules, whose runs had their own cutoff and k-meshes, with no correction. The electrons' responses are plain r²SCAN's. The spectrum is of independent electrons on a finer mesh, with the empty bands raised by HSE06's shift. Tauc's line is fitted where α is 30,000 to 200,000 per cm, and no gap is given where it ends well below the cells' lowest transitions. The index is at 633 nm, from ε∞ in a finite field, with that spectrum's dispersion.", "check_against_measurements": {"summary": "Against measurements on dense films and bulk glasses of oxides and oxynitrides, this method's mean error, and its root-mean-square error in a change, were: density 1% low and 5% (45 cases); Young's modulus 18% low and 21% (29 cases); index 1% high and 3% (34 cases); dielectric constant κ 3% low and 37% (76 cases); Tauc gap 13% low and 23% (31 cases, and 1 with no value). Over amorphous materials of all sorts, they were 1% high and 2% for 50 bond lengths, and 1% high and 13% for 53 coordination numbers. No formation energy or thermal conductivity was compared.", "properties": {"density": {"bar": "met", "least_change_taken_as_resolved": "12%"}, "Young's modulus": {"bar": "missed, with an error in a change of 21% (23% among films), against a bar of 11% and 64% for predicting no change", "least_change_taken_as_resolved": "26%"}, "refractive index": {"bar": "missed, with an error in a change of 4.1% among films, against a bar of 3.5% and 19% for predicting no change", "least_change_taken_as_resolved": "7%"}, "dielectric constant κ": {"bar": "missed, with an error in a change of 37% (45% among films), against a bar of 15% and 90% for predicting no change", "least_change_taken_as_resolved": "57%"}, "Tauc gap": {"bar": "missed, with an error in a change of 23%, against a bar of 9% and 39% for predicting no change", "least_change_taken_as_resolved": "26%"}, "mean bond length": {"bar": "missed, with an error in a change of 2.7% among films, against a bar of 2% and 22% for predicting no change", "least_change_taken_as_resolved": "4%"}, "mean coordination number": {"bar": "missed, with an error in a change of 13% (15% among films), against a bar of 10% and 69% for predicting no change", "least_change_taken_as_resolved": "17%"}}}, "atoms_in_the_cell": {"Al": 24, "Hf": 7, "O": 62, "Sr": 4, "Zr": 4}, "density_g_per_cm3": 4.923, "youngs_modulus_gpa": 128.684, "mean_coordination": 5.308, "mean_bond_length_angstrom": 2.018, "formation_energy_ev_per_atom": -3.393, "static_dielectric_constant": 11.865, "refractive_index": 1.824, "tauc_gap_ev": 5.672, "bulk_modulus_gpa": 96.804, "shear_modulus_gpa": 50.328, "electronic_dielectric_constant": 3.255, "hse06_gap_between_levels_at_gamma_ev": 5.384, "failures": [], "structure_from_the_learned_potential": {"cubic_cell_side_angstrom": 10.696, "positions_angstrom": {"Al": [[2.761, 7.015, 2.682], [6.69, 10.181, 0.864], [10.228, 6.565, 2.348], [4.38, 3.921, 2.788], [3.274, 9.09, 5.061], [0.456, 7.196, 7.757], [8.283, 2.047, 1.384], [3.921, 9.248, 0.628], [9.779, 10.159, 1.045], [1.326, 2.432, 9.544], [0.254, 7.971, 4.614], [0.356, 10.172, 6.219], [9.802, 5.674, 5.273], [2.658, 6.903, 10.233], [9.228, 0.716, 9.18], [7.699, 4.057, 5.83], [2.169, 3.953, 4.689], [10.165, 3.681, 3.404], [6.87, 5.192, 3.651], [4.108, 4.313, 9.426], [3.076, 1.153, 6.284], [9.632, 0.676, 3.851], [5.562, 8.124, 3.047], [7.206, 3.381, 9.337]], "Hf": [[7.235, 6.152, 7.823], [1.857, 4.123, 1.267], [4.19, 1.557, 0.067], [8.914, 8.178, 9.932], [3.471, 6.429, 7.005], [7.758, 1.351, 6.703], [4.924, 3.582, 6.258]], "O": [[1.525, 9.146, 5.005], [0.095, 9.247, 10.582], [3.165, 8.862, 9.71], [0.372, 3.231, 0.203], [8.163, 3.504, 0.426], [3.403, 0.084, 1.295], [0.297, 0.955, 9.401], [9.71, 0.664, 7.206], [7.57, 7.856, 6.846], [6.324, 9.248, 4.07], [0.262, 0.937, 4.964], [3.646, 2.75, 1.694], [6.653, 3.985, 7.576], [8.222, 9.242, 0.961], [5.466, 10.665, 10.312], [1.389, 3.227, 3.123], [3.58, 0.133, 4.892], [2.727, 1.083, 9.522], [3.852, 8.038, 3.674], [8.475, 9.831, 9.008], [6.513, 6.707, 2.891], [9.802, 9.209, 5.278], [10.462, 4.834, 2.071], [3.207, 5.287, 2.516], [2.773, 3.421, 10.166], [8.165, 0.483, 4.749], [2.917, 5.418, 5.399], [10.398, 10.374, 2.623], [5.505, 8.899, 1.44], [7.13, 7.409, 9.531], [6.635, 2.565, 5.488], [9.336, 2.194, 2.867], [5.471, 3.251, 9.966], [9.995, 6.674, 8.972], [0.488, 8.97, 7.714], [5.309, 6.551, 7.701], [1.054, 7.266, 3.046], [4.111, 5.858, 10.22], [3.056, 7.753, 1.138], [0.243, 4.268, 4.986], [3.815, 4.43, 7.728], [7.917, 1.875, 8.723], [9.018, 2.898, 6.151], [2.051, 6.749, 8.439], [0.576, 3.367, 8.254], [6.845, 1.029, 1.739], [9.119, 0.921, 0.322], [3.775, 8.361, 6.528], [9.255, 6.664, 0.855], [6.221, 5.053, 5.276], [8.088, 4.975, 9.345], [0.312, 6.797, 6.047], [4.021, 3.28, 4.365], [8.642, 5.43, 6.524], [6.049, 4.153, 2.502], [2.137, 2.615, 5.856], [1.736, 0.356, 7.129], [9.54, 6.923, 3.953], [8.521, 4.543, 4.092], [4.53, 1.779, 6.962], [1.326, 5.827, 0.254], [6.667, 10.405, 6.622]], "Sr": [[1.966, 0.798, 3.097], [6.402, 5.854, 0.6], [5.773, 0.966, 3.94], [5.604, 9.057, 8.261]], "Zr": [[7.753, 9.167, 5.437], [9.847, 4.948, 10.483], [1.503, 10.049, 9.124], [0.19, 2.414, 6.592]]}}, "structure_relaxed_by_dft": {"cubic_cell_side_angstrom": 10.673, "positions_angstrom": {"Al": [[2.75, 7.005, 2.679], [6.684, 10.154, 0.845], [10.2, 6.549, 2.335], [4.377, 3.921, 2.78], [3.265, 9.078, 5.047], [0.449, 7.179, 7.731], [8.279, 2.04, 1.381], [3.913, 9.228, 0.623], [9.762, 10.113, 1.053], [1.317, 2.422, 9.529], [0.245, 7.966, 4.594], [0.34, 10.154, 6.217], [9.781, 5.661, 5.257], [2.643, 6.884, 10.218], [9.206, 0.708, 9.157], [7.682, 4.047, 5.818], [2.17, 3.929, 4.68], [10.16, 3.666, 3.399], [6.864, 5.193, 3.652], [4.1, 4.308, 9.412], [3.077, 1.152, 6.284], [9.608, 0.678, 3.857], [5.548, 8.119, 3.023], [7.195, 3.376, 9.316]], "Hf": [[7.208, 6.135, 7.795], [1.863, 4.11, 1.265], [4.196, 1.557, 0.06], [8.898, 8.147, 9.907], [3.449, 6.417, 6.992], [7.712, 1.353, 6.693], [4.894, 3.588, 6.236]], "O": [[1.517, 9.139, 4.993], [0.108, 9.213, 10.565], [3.173, 8.852, 9.679], [0.383, 3.191, 0.229], [8.172, 3.496, 0.418], [3.43, 0.094, 1.31], [0.295, 0.951, 9.374], [9.679, 0.66, 7.194], [7.534, 7.824, 6.798], [6.297, 9.262, 4.03], [0.263, 0.951, 4.966], [3.65, 2.763, 1.674], [6.636, 3.968, 7.557], [8.205, 9.2, 0.963], [5.466, 10.652, 10.271], [1.391, 3.206, 3.123], [3.572, 0.141, 4.886], [2.718, 1.072, 9.507], [3.842, 8.034, 3.66], [8.446, 9.806, 8.995], [6.495, 6.699, 2.885], [9.773, 9.193, 5.267], [10.455, 4.822, 2.071], [3.203, 5.285, 2.511], [2.767, 3.404, 10.132], [8.137, 0.498, 4.75], [2.959, 5.384, 5.375], [10.359, 10.332, 2.64], [5.499, 8.862, 1.403], [7.113, 7.388, 9.496], [6.608, 2.575, 5.462], [9.32, 2.187, 2.867], [5.468, 3.25, 9.948], [9.96, 6.646, 8.929], [0.466, 8.95, 7.694], [5.275, 6.532, 7.704], [1.047, 7.258, 3.034], [4.098, 5.842, 10.223], [3.031, 7.746, 1.133], [0.256, 4.257, 4.983], [3.796, 4.427, 7.719], [7.909, 1.876, 8.715], [8.991, 2.891, 6.141], [2.038, 6.742, 8.434], [0.533, 3.389, 8.266], [6.837, 1.026, 1.72], [9.107, 0.899, 0.33], [3.754, 8.347, 6.518], [9.235, 6.632, 0.836], [6.212, 5.064, 5.28], [8.061, 4.967, 9.322], [0.331, 6.778, 6.02], [4.006, 3.247, 4.342], [8.635, 5.413, 6.517], [6.054, 4.132, 2.517], [2.145, 2.625, 5.884], [1.732, 0.355, 7.118], [9.512, 6.914, 3.943], [8.514, 4.539, 4.087], [4.536, 1.778, 6.96], [1.317, 5.807, 0.247], [6.644, 10.375, 6.605]], "Sr": [[1.955, 0.773, 3.093], [6.405, 5.84, 0.598], [5.743, 0.993, 3.91], [5.584, 9.036, 8.244]], "Zr": [[7.723, 9.153, 5.405], [9.835, 4.906, 10.441], [1.507, 10.02, 9.102], [0.182, 2.417, 6.591]]}}, "run_times": ["melt and quench on the learned potential PET-MAD-S 1.6 (with VASP's single points, to correct its pressure), 6 runs (101 to 104 atoms): 6,960 to 12,617 s each on 4 vCPUs (AMD EPYC).", "r²SCAN+rVV10 relaxation in VASP, 6 runs (101 to 104 atoms): 306 to 499 s each on 16 vCPUs (AMD EPYC, Intel Xeon).", "r²SCAN response to a field in VASP, 4 runs (101 to 104 atoms): 696 to 1,537 s each on 16 vCPUs (AMD EPYC, Intel Xeon).", "r²SCAN+rVV10 force constants in VASP, 4 runs (101 to 104 atoms): 661 to 1,053 s each on 16 vCPUs (AMD EPYC).", "r²SCAN+rVV10 elastic constants in VASP, 6 runs (101 to 104 atoms): 695 to 1,332 s each on 16 vCPUs (AMD EPYC, Intel Xeon).", "HSE06 levels in VASP, 4 runs (101 to 104 atoms): 152 to 328 s each on 16 vCPUs (AMD EPYC, Intel Xeon).", "r²SCAN optical spectrum in VASP, 4 runs (101 to 104 atoms): 467 to 663 s each on 16 vCPUs (AMD EPYC)."]}